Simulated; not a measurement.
{"formula": "K4HfSb2F14", "space_group": "P-1", "property": "electric field gradients and quadrupole couplings", "method": {"name": "r²SCAN", "program": "dft", "known_error": "In our tests on 74 crystals, 83 quadrupole couplings of various elements lay typically 10% from the measured ones, and within 25% four times in five, though small ones can be far off."}, "notes": ["The gradients are for atoms at rest. Vzz is the tensor's principal value of largest size. A coupling is the size of eQVzz/h, for the isotope's tabulated quadrupole moment Q (Stone, IAEA, INDC(NDS)-0833, 2021). A site's number counts its element's sites in the structure's order.", "Spin–orbit coupling is left out, which can move the gradients at and beside Hf and Sb. In our tests it moved some heavy elements' by next to nothing, and Bi's in Bi₂Se₃ by over half.", "The remaining notes are on the crystal's structure and ground state.", "The gap of a halide in r²SCAN is typically 25 to 35% too narrow, by our tests."], "values": {"sites": {"K1": {"Vzz_1e21_V_per_m2": -1.92, "asymmetry": 0.33, "isotope": "39K", "quadrupole_coupling_size_MHz": 2.79, "highest_NQR_line_MHz": 1.42}, "K2": {"Vzz_1e21_V_per_m2": 1.36, "asymmetry": 0.46, "isotope": "39K", "quadrupole_coupling_size_MHz": 1.99, "highest_NQR_line_MHz": 1.03}, "Hf": {"Vzz_1e21_V_per_m2": -3.77, "asymmetry": 0.67, "isotope": "177Hf", "quadrupole_coupling_size_MHz": 307, "highest_NQR_line_MHz": 62.7}, "Sb": {"Vzz_1e21_V_per_m2": -33.9, "asymmetry": 0.35, "Vzz_axis": "at 40° to its shortest bond (to F)", "isotope": "121Sb", "quadrupole_coupling_size_MHz": 445, "highest_NQR_line_MHz": 130}, "F1": {"Vzz_1e21_V_per_m2": 2.74, "asymmetry": 0.04}, "F2": {"Vzz_1e21_V_per_m2": 11.7, "asymmetry": 0.15}, "F3": {"Vzz_1e21_V_per_m2": 3.04, "asymmetry": 0.06}, "F4": {"Vzz_1e21_V_per_m2": 7.78, "asymmetry": 0.3}, "F5": {"Vzz_1e21_V_per_m2": 2.7, "asymmetry": 0.05}, "F6": {"Vzz_1e21_V_per_m2": 8.0, "asymmetry": 0.22}, "F7": {"Vzz_1e21_V_per_m2": 12.4, "asymmetry": 0.16}}}, "structure": {"cell": {"a": 6.73, "b": 7.464, "c": 7.608, "alpha": 92.51, "beta": 91.84, "gamma": 115.88}, "sites": [["K", "2i", 0.15, 0.2684, 0.583], ["K", "2i", 0.2857, 0.5538, 0.1435], ["Hf", "1a", 0, 0, 0], ["Sb", "2i", 0.3964, 0.813, 0.6885], ["F", "2i", 0.0636, 0.7685, 0.054], ["F", "2i", 0.0796, 0.6235, 0.6714], ["F", "2i", 0.1517, 0.1404, 0.2313], ["F", "2i", 0.2769, 0.9368, 0.4948], ["F", "2i", 0.283, 0.1303, 0.8775], ["F", "2i", 0.4019, 0.5722, 0.813], ["F", "2i", 0.4295, 0.6619, 0.4841]], "relaxed_in": "r²SCAN", "starting_structure": "a guess, made by putting other elements into another crystal's structure, and relaxing or resizing it with learned potentials"}, "ground_state": {"method": "r²SCAN", "program": "dft", "energy_above_hull_meV_per_atom": 0, "magnetic_order": "none"}, "notes_on_the_results": {"notes": ["By Löwdin's projections, Sb's p orbital along the axis of Vzz holds 0.69 electrons, and the two across it 0.42 each on average. These counts move charge from anions to cations, so they compare only between sites with like neighbours, and to about 0.03 electron. In our tests such counts followed large changes of a gradient, but not always those of about 10%."]}, "run_times": {"this_property": ["r²SCAN single point with electric field gradients (21 atoms, 120 k-points): 16 s on 16 vCPUs (Intel Xeon).", "r²SCAN single point (21 atoms, 120 k-points): 36 s on 16 vCPUs (Intel Xeon).", "Together these used 14 vCPU-minutes."]}}